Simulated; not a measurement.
{"what": "Modifying a surface, as before an etch: added HBr, on bare amorphous Al₂O₃", "coverage": "1 HBr molecule in the cell, which is 0.9 per nm²", "series": "The coverage changes, through 1, 3, 6, 8 and 11 in the cell.", "method": "Plane-wave PAW DFT in our DFT code, with a smooth cutoff centred on 570 eV, a Γ-centred 2×2 mesh, a dipole correction, and Gaussian smearing of 0.02 eV, extrapolated to zero. Slabs and gases were relaxed in r²SCAN+rVV10. RPBE, rev-vdW-DF2 and HSE06 are single points on the r²SCAN+rVV10 structures and lattice, and of those only rev-vdW-DF2 has dispersion. The cell keeps the untreated lattice, so a modified layer can be strained. Energies have no zero-point, thermal or spin–orbit terms, and none is a barrier. Each slab's energy had a search for lower electronic states, spin-polarised ones included (a lighter one in HSE06). Each gas is the lowest of a few shapes, in each functional's own lowest spin, which needn't be the measured ground state.", "starting_surface": "Al₃₆H₆O₅₇, over 110.9 Å². The slab was cut from a glass that the learned potential PET-MAD-S 1.6 quenched from the melt, and that r²SCAN+rVV10 relaxed to zero stress. Its lower part is held, and carries three split water molecules. That potential placed the water, and annealed the slab, and r²SCAN+rVV10 then chose among several forms. This is one patch of 1.1 nm² of one glass, whose sites differ from each other and from other patches'.", "search": "Basin hopping with short anneals, on the learned potentials PET-MAD-XS and PET-MAD-S (1.6), which have no spin, tried 4,598 structures, with the added atoms on the surface, in its bonds and beneath it. The lowest structures with other added elements were also tried here, first on a learned potential. The surface's own atoms could move, but none was added or lost. A structure didn't count if a molecule had come off (but for a hydride that hydrogen bonds hold), if two like added atoms had bonded, if one lay among the held atoms, or if it stood over 6 Å above the starting top. DFT calculated 14 of them and relaxed 5, with PET-MAD-S choosing the optimiser's steps. The lowest in this cell needn't be the real surface's form, nor one that it can reach.", "known_errors": "This surface's values haven't been checked against measurements. On elemental metals, r²SCAN+rVV10 overbound 14 measured adatoms by a mean 12% of their bonds (0.41 eV), and RPBE erred by 5%. Against nine measured enthalpies of reactions among main-group gases, the bare electronic energies were off by a mean 2% (0.16 eV) in r²SCAN+rVV10, 8% in RPBE, 5% in rev-vdW-DF2 and 2% in HSE06. Against four of tungsten's fluorides, which also lack spin–orbit coupling, r²SCAN+rVV10 overbound by a mean 7% (0.9 eV). Removal energies haven't been checked against measurements, and aren't etch rates. They can jump by several eV between coverages, with how well the hole heals. Of about 1,600 whose remaining atoms another calculation also reached, a fifth were over 10% lower with the rest in its lowest known form. RPBE's removal energies can be far below the others'. In one test each on Si, TiN and HfO₂, relaxing the slabs in RPBE at its own volume raised them by 1, 5 and 19% (up to 0.65 eV), which closed under a fifth of that difference. A second search, twice as hard and from another seed, ended over 0.05 eV a cell above or below the first in 3 of 78 plain overlayers, and in 33 of 76 rebuilt layers. Those 33 differed by a median 3% of the mean reaction energy (0.04 eV), and four by over 10%. On the same structures and one k-point, VASP differed from our DFT code by a mean 0.7% in both 173 reaction energies (0.01 eV) and 100 removal energies (0.03 eV). Lower structures can still have been missed. A rebuilt layer's shift of levels depends on the structure that its search ended in, which all the methods share. In 76 such layers a second search moved it by a mean 22% (0.24 eV) in r²SCAN+rVV10, and by up to 2 eV, with a change of sign. It moved 78 plain overlayers' shifts by a mean 4%, and seven of those by 0.05 to 0.5 eV.", "lowest_structure_in_r²SCAN+rVV10": "Back bonds broken in the cell: 1. Added atoms that lie beneath a neighbour, other than H on N, O or a halogen: 0. Still whole: 0 of the 1 HBr. New bonds among the surface's own atoms: 2 Al–O.", "reaction_energies_eV (negative is downhill)": [{"reaction": "HBr(g) → HBr(surface, split or whole)", "mean_from_the_starting_surface": {"r²SCAN+rVV10": -2.59, "RPBE": -2.04, "rev-vdW-DF2": -2.41, "HSE06": -2.32}, "methods_on_its_sign": "they agree"}], "the_modified_layer": {"about": "All in r²SCAN+rVV10, as means over each group. For the surface's own atoms, two numbers are the values before and after the modification. Bonds are judged by distance. A back bond joins two of the starting surface's atoms, other than H and terminal groups, and counts as broken once it's 25% longer or another atom has gone into it. ICOHP (more negative for a stronger covalent bond, and not a bond energy) and the bond order ICOBI come from our DFT code's own, still provisional projection, and compare only between bonds of the same elements. Bader's charges are left out where their basins are in doubt. Löwdin's depend on the projection, and show only trends.", "added_atoms": [{"atoms": "1 Br, bonded to 1 Al", "height_over_those_Å": 2.09, "Bader_charge_e": -0.82, "Löwdin_charge_e": -0.29, "Br–Al": {"length_Å": 2.26, "ICOHP_eV": -7.18, "ICOBI": 0.95}}, {"atoms": "1 H, bonded to 1 O", "height_over_those_Å": 0.92, "Bader_charge_e": 0.62, "Löwdin_charge_e": 0.44, "H–O": {"length_Å": 0.959, "ICOHP_eV": -9.24, "ICOBI": 0.8}}], "lowest_and_highest_added_atom_over_the_starting_top_Å": [0.66, 1.81], "mean_distance_to_the_nearest_like_added_atom_Å": {"Br": 10.36, "H": 10.36}, "the_surface's_atoms": [{"atoms": "1 Al, bonded to 1 Br of the added atoms", "rise_Å": 0.94, "Bader_charge_e": [2.56, 2.54], "change_of_Löwdin_charge_e": -0.18, "back_bonds_an_atom": {"before": 4.0, "kept": 3.0, "broken": 1.0}, "kept_back_bonds": {"to": "O", "length_Å": [1.725, 1.771], "ICOHP_eV": [-6.67, -5.69], "ICOBI": [0.629, 0.544]}}, {"atoms": "1 O, bonded to 1 H of the added atoms", "rise_Å": -0.25, "Bader_charge_e": [-1.68, -1.48], "change_of_Löwdin_charge_e": 0.13, "back_bonds_an_atom": {"before": 2.0, "kept": 2.0}, "kept_back_bonds": {"to": "Al", "length_Å": [1.719, 1.856], "ICOHP_eV": [-7.38, -5.24], "ICOBI": [0.769, 0.461]}}], "broken_back_bonds_in_the_cell": 1}, "levels_eV": {"about": "The edges are the highest filled and lowest empty levels on the mesh, from the vacuum over the top face. The whole slab's are often states of its untreated back, so the upper half's take only levels with a third or more of their weight above about the starting slab's middle, and can jump by 1 eV or more as a level crosses that share. They are a thin slab's, which may be surface states, and aren't the bulk's ionisation energy or electron affinity.", "edges": {"r²SCAN+rVV10": {"before": {"whole_slab": [-7.21, -2.87], "upper_half": [-7.21, -2.87]}, "after": {"whole_slab": [-7.15, -3.1], "upper_half": [-7.15, -3.1]}}, "HSE06": {"before": {"whole_slab": [-8.04, -2.64], "upper_half": [-8.04, -2.64]}, "after": {"whole_slab": [-7.71, -2.89], "upper_half": [-7.71, -2.89]}}}, "rise_of_the_vacuum_level_over_the_held_atoms'_potential": {"r²SCAN+rVV10": 0.31, "RPBE": 0.31, "rev-vdW-DF2": 0.27, "HSE06": 0.32}}, "other_structures": {"others_that_r²SCAN+rVV10_relaxed_to_within_0.01_to_0.2_eV_a_cell": 2, "some_with_other_sites_or_bonds (which needn't be the next lowest)": [{"r²SCAN+rVV10_energy_above_this_one_eV_a_cell": 0.16, "added_atoms": "1 Br bonded to 1 Al; 1 H bonded to 1 O. Broken bonds of the surface's own: 0. New ones: 3."}]}, "structure": {"about": "Relaxed in r²SCAN+rVV10, in Cartesian Å, and without its 57 deepest atoms.", "cell": [[10.363, 0.0, 0.0], [-0.074, 10.699, 0.0], [0.0, 0.0, 30.0]], "added": ["Br 10.11 2.41 13.90", "H 9.09 6.95 12.76"], "others": ["O 8.84 6.81 11.84", "Al 9.25 2.55 11.82", "O 8.61 4.15 11.41", "O 8.46 1.13 11.26", "Al 7.61 5.60 11.10", "O 0.97 8.01 11.06", "O 3.39 9.90 10.91", "O 6.04 4.65 10.90", "O 3.44 6.70 10.87", "O 6.43 7.05 10.85", "O 3.04 3.90 10.83", "Al 2.61 8.35 10.66", "O 6.26 9.85 10.60", "Al 10.13 6.88 10.54", "O 0.56 5.32 10.54", "O 5.09 1.80 10.48", "O 0.06 2.72 10.43", "Al 5.04 6.05 10.37", "Al 2.28 5.33 10.36", "Al 4.84 0.04 10.34", "Al 7.83 0.01 10.21", "Al 6.90 8.36 9.84", "O 8.56 9.11 9.83", "Al 9.62 4.24 9.82", "Al 3.59 2.65 9.82", "Al 6.06 3.26 9.79", "O 8.61 5.95 9.55", "O 0.84 10.36 9.54", "Al 0.67 1.40 9.52", "O 2.42 1.53 9.19", "O 7.70 3.16 9.16", "Al 10.12 9.14 8.95", "O 2.61 8.55 8.84", "O 4.64 3.50 8.68", "Al 2.59 10.39 8.67", "O 5.20 5.98 8.65", "O 0.12 7.38 8.65", "O 2.44 5.63 8.58", "O 4.44 10.56 8.54", "O 7.27 0.46 8.53", "O 9.84 1.40 8.20", "O 6.34 8.42 8.14"]}, "run_times": ["r²SCAN+rVV10 relaxation of the starting surface in our DFT code, with other functionals' single points (99 atoms): 1,185 s on 16 vCPUs (Intel Xeon).", "r²SCAN+rVV10 relaxations of a gas in our DFT code, with other functionals' single points (2 atoms): 320 s on 8 vCPUs (AMD EPYC).", "relaxations with the treatment undone, on the learned potential PET-MAD-S (1.6): 37 s on 16 vCPUs (AMD EPYC 9755).", "HSE06 single points in our DFT code, from r²SCAN+rVV10's states (99 atoms): 407 s on 32 vCPUs (Intel Xeon).", "basin hopping on the learned potentials PET-MAD-XS and PET-MAD-S (1.6), 2 runs (101 atoms): 841 to 1,446 s each on 16 vCPUs (AMD EPYC, Intel Xeon).", "r²SCAN+rVV10 relaxations of a coverage's candidates in our DFT code, with other functionals' single points (101 atoms): 862 s on 16 vCPUs (AMD EPYC).", "relaxations with a learned potential, and not DFT (101 atoms): 1 s on one shared H100.", "a look for atoms to remove, on the learned potential PET-MAD-S (1.6): 1 s on 16 vCPUs (Intel Xeon 6975P-C).", "HSE06 single points in our DFT code, from r²SCAN+rVV10's states (101 atoms): 34 s on one H100."]}